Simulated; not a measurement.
{"formula": "Ba4AsPI2", "space_group": "P2/m", "property": "refractive index and optical absorption", "method": {"name": "r²SCAN+rVV10 by independent particles, moved to HSE06's gap, without excitons, local fields, phonons or spin–orbit coupling", "program": "dft", "known_error": "In our tests on 54 crystals with direct gaps over 1.2 eV, it missed the refractive index measured below the gap by 3% on average, while Abbe numbers were about a quarter too high, and absorption near the edge was often only half the measured."}, "notes": ["If p, d or f levels of I form a band edge, spin–orbit coupling mixes them, which can brighten a weak or forbidden transition, though not one that parity forbids.", "The onsets share the error of HSE06's gap. In our tests on 150 semiconductors to which it gave 1 to 4 eV, HSE06 missed the measured gap by 0.3 eV on average, and was up to about 1 eV too narrow in ionic ones.", "The remaining notes are on the crystal's structure and ground state.", "The gap in r²SCAN+rVV10 is typically 20 to 30% too narrow, by our tests."], "caution": "Some of these results are doubtful; see the notes after them.", "structure": {"cell": {"a": 8.261, "b": 4.769, "c": 8.686, "beta": 108.48}, "sites": [["Ba", "2m", 0.2691, 0, 0.7976], ["Ba", "2n", 0.2381, 0.5, 0.2039], ["As", "1a", 0, 0, 0], ["P", "1e", 0.5, 0.5, 0], ["I", "1f", 0, 0.5, 0.5], ["I", "1g", 0.5, 0, 0.5]], "relaxed_in": "r²SCAN+rVV10", "starting_structure": "a calculated one from the Alexandria database"}, "values": {"refractive_index_at_long_wavelengths": 2.37, "electronic_permittivity": 5.59, "refractive_index_at_589_nm": 2.72, "refractive_index_at_589_nm_by_polarisation": {"perpendicular to the ab plane": 2.7, "along b": 2.73, "along a": 2.74}, "birefringence_at_long_wavelengths": 0.009, "birefringence_at_589_nm": 0.036, "abbe_number": null, "onset_of_direct_absorption_at_1_per_μm_eV": 1.86, "onset_above_band_gap_eV": 0.05, "onset_of_direct_absorption_at_10_per_μm_eV": 2.51, "direct_absorption_at_589_nm_per_μm": 5.5, "efficiency_of_an_ideal_solar_cell_0.5_μm_thick_by_direct_absorption_percent": 25.2}, "ground_state": {"method": "r²SCAN+rVV10", "program": "dft", "energy_above_hull_meV_per_atom": 1, "magnetic_order": "none"}, "notes_on_the_results": {"notes": ["Every transition is moved up by 0.42 eV, which makes the least direct gap 1.81 eV, as in HSE06. That is also its band gap.", "The transition across r²SCAN+rVV10's least direct gap, at Γ, is weak: its Kane energy 2|p|²/m is 0.31 eV, as a mean over polarisations. The first transition at that point whose mean Kane energy is 1 eV or more lies 1.22 eV higher.", "The polarisations' onsets lie close together: their spread, from where one reaches 1 per μm to where all do, is 0.08 eV.", "Up to 9 eV, the mean ε₂, smoothed by 0.1 eV, has peaks of 3.7 at 3.1 eV, 5.9 at 5.0 eV, 6.2 at 6.6 eV and 4.9 at 7.9 eV.", "Light of 589 nm lies above the direct gap, so the index there is the real part of a complex one, which we haven't tested and which can change fast with the wavelength. The mean index rises by 0.0490 from 656 to 486 nm, for an Abbe number of 35.1, which doesn't count, since the crystal absorbs at or near those wavelengths.", "Sunlight (AM1.5G) offers 19.4 mA/cm² above the band gap of 1.81 eV, of which a film 500 nm thick on a mirror, with no reflection at its front, absorbs 18.2. With only the radiative loss of a perfect absorber with that gap, a film's efficiency would be 25.2%.", "Spin–orbit coupling, which is left out, narrows the least direct gap by 0.05 eV, and may move the onsets by as much."]}, "run_times": {"this_property": ["HSE06 single point with band energies (8 atoms, 50 k-points, bands at 7 k-points): 20 s on 16 vCPUs (AMD EPYC).", "r²SCAN+rVV10 single point with independent-particle optics (8 atoms, 54 k-points, 122 bands, k·p interpolation between the k-points): 83 s on 4 vCPUs (Intel Xeon).", "r²SCAN+rVV10 single point with independent-particle optics (8 atoms, 54 k-points, 1 k-point for the optics, 35 empty bands): 45 s on 4 vCPUs (Intel Xeon).", "Together these used 14 vCPU-minutes."]}}